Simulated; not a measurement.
{"film": "amorphous Ga–Zn oxide (Ga:Zn = 1:2)", "defect": "two H in an oxygen vacancy", "method": "Plane-wave PAW DFT in VASP 6.6.1, with the potentials In_d, Ga_d_GW, Zn, O and H, at 450 eV, in a periodic amorphous cell of about 72 metal atoms, made self-consistent at the one k-point (¼, ¼, ¼). Each run begins with a rough one in PBEsol, which in a charged cell gives a BRMIX warning, as it starts from neutral atoms. Every run is a single point at a structure that r²SCAN relaxed in our DFT code, in a cell that a learned potential had quenched. A defect's structure is a minimum from a search about one site. It needn't be the lowest there, nor its charge the stable one. The cell has one defect for about 100 O, and a uniform background cancels any charge. Its O are matched to the perfect film's by the least movement, which also names any vacant site, and a distance from the defect is from the nearest of that site and its H. r²SCAN and LAK are meta-GGAs, and HSE06 is a screened hybrid. A quadrupole coupling, as NMR sees it, is C_Q = eQV_zz/h, where V_zz is the largest principal value in size of the electric field gradient at the nucleus, with the atoms at rest and no spin. η is that tensor's asymmetry, from 0 to 1, and near 1 the sign of C_Q means little. Q is 2.85783 for ²H, −25.58 for ¹⁷O, 772 for ¹¹⁵In, 107 for ⁷¹Ga and 122 for ⁶⁷Zn, in mb (Pyykkö, Mol. Phys. 116, 1328, 2018), the last good to 8%. The cores are frozen, so their polarisation is left out. The atoms described are any H, any hydroxyl's O, the nearest metal to any H on metal and, where electrons are trapped, the nearby metal or pair of metals whose spheres gain most s electrons in r²SCAN. Beside an H, those must also match the metals that hold the electrons in our DFT code. If that leaves no O or no metal, the most changed one is added, which is that within 4 Å whose 1s level the defect moves most, up or down. In, Ga and Zn count as bonded to O within 2.65, 2.35 and 2.5 Å, and to H within 2.45, 2.2 and 2.25, and H to O within 1.3. Sites with no such form, which can be most of them, give no value. Two sites that lead to one form count once, and a quantity is over those that have it in all its methods.", "film's_making": "The film is modelled by 7 cubic, periodic and stoichiometric cells of 156 atoms, with no surface and no hydrogen of their own. A learned potential cooled each from a melt, at 30 K/ps from 1,900 to 700 K, at no pressure. Most compositions were cooled more slowly, but those like this one then tend to crystallise. 1 more of this film's cells was dropped for beginning to crystallise. r²SCAN relaxed the cells to zero pressure, though a cube keeps a shear stress of about 1 GPa, and aged them: it put a vacancy (neutral, and +2) or a proton at each O, or a hydride beside each metal atom, relaxed, undid that and relaxed again, and kept any form that was over 0.04 eV lower with no O–O or metal–metal bond. A wider search can still find lower ones. A sputtered or ALD film isn't made so, and its structure may differ.", "known_errors": "Against PySCF's r²SCAN with all electrons in 11 small molecules, the gradients at In, Ga and Zn were on average 10 to 12% too small with the usual potentials, and 2 to 4% with semicore ones, which free the next s and p shells. With either they were about 4% too small at O, and 3% too large at H. In four cells of amorphous InGaZnO₄, semicore potentials raised In's by 10%, Ga's by 9% and Zn's by 4%. No value here is corrected for that. In five defects' cells with the usual potentials, a cutoff of 600 eV or four k-points moved an element's in r²SCAN by under 1% on average. No larger cell was tried, and no second code has repeated a film.", "lab_check": "Against seven measured couplings of Zn, Ga and O in crystalline oxides and hydroxides, r²SCAN's median miss was 20%, which misses our bar of 15%, LAK's 20% and HSE06's 18%. r²SCAN's were 20 to 26% too small at three Ga, 43% at the one Zn, and up to 17% too large at three O. With semicore potentials, which we tried afterwards, its median miss was 18%. We found none at In or H, or in a film.", "summary_of": "Quadrupole couplings", "density_g/cm³": 5.14, "cells": 7, "the size of ²H's C_Q at a hydroxyl's H at charge +2, in MHz": {"values": 7, "how_many_of_those_are_of_a_form_that": {"leaves a lasting rearrangement of the film": 1}, "mean": {"r²SCAN": 0.229, "LAK": 0.228, "HSE06": 0.23}, "standard_deviation": {"r²SCAN": 0.058, "LAK": 0.06, "HSE06": 0.059}, "least": {"r²SCAN": 0.152, "LAK": 0.149, "HSE06": 0.152}, "most": {"r²SCAN": 0.288, "LAK": 0.288, "HSE06": 0.29}}, "the size of ²H's C_Q at an H on metal at charge +2, in MHz": {"values": 7, "how_many_of_those_are_of_a_form_that": {"leaves a lasting rearrangement of the film": 1}, "mean": {"r²SCAN": 0.059, "LAK": 0.061, "HSE06": 0.06}, "standard_deviation": {"r²SCAN": 0.017, "LAK": 0.018, "HSE06": 0.017}, "least": {"r²SCAN": 0.03, "LAK": 0.031, "HSE06": 0.032}, "most": {"r²SCAN": 0.081, "LAK": 0.085, "HSE06": 0.083}}, "the size of ²H's C_Q at an H on metal at charge 0, in MHz": {"values": 14, "how_many_of_those_are_of_a_form_that": {"leaves a lasting rearrangement of the film": 6}, "mean": {"r²SCAN": 0.066, "LAK": 0.068, "HSE06": 0.067}, "standard_deviation": {"r²SCAN": 0.018, "LAK": 0.018, "HSE06": 0.018}, "least": {"r²SCAN": 0.042, "LAK": 0.043, "HSE06": 0.044}, "most": {"r²SCAN": 0.1, "LAK": 0.103, "HSE06": 0.103}, "mean_by_the_atom's_neighbours,_or_for_a_hydroxyl's_H_by_its_O's": {"GaZn (6 values)": {"r²SCAN": 0.077, "LAK": 0.08, "HSE06": 0.079}, "Zn2 (5 values)": {"r²SCAN": 0.051, "LAK": 0.053, "HSE06": 0.053}}}, "the size of ¹⁷O's C_Q at a hydroxyl's O at charge +2, in MHz": {"values": 7, "how_many_of_those_are_of_a_form_that": {"leaves a lasting rearrangement of the film": 1}, "mean": {"r²SCAN": 5.46, "LAK": 5.55, "HSE06": 5.56}, "standard_deviation": {"r²SCAN": 0.77, "LAK": 0.88, "HSE06": 0.77}, "least": {"r²SCAN": 4.32, "LAK": 4.32, "HSE06": 4.44}, "most": {"r²SCAN": 6.32, "LAK": 6.55, "HSE06": 6.42}}, "the size of ¹⁷O's C_Q at the most changed O within 4 Å at charge 0, in MHz": {"values": 7, "how_many_of_those_are_of_a_form_that": {"leaves a lasting rearrangement of the film": 3}, "mean": {"r²SCAN": 3.28, "LAK": 3.08, "HSE06": 3.41}, "standard_deviation": {"r²SCAN": 1.03, "LAK": 0.91, "HSE06": 1.08}, "least": {"r²SCAN": 1.89, "LAK": 1.86, "HSE06": 1.9}, "most": {"r²SCAN": 4.77, "LAK": 4.38, "HSE06": 4.93}}, "the size of ⁶⁷Zn's C_Q at the nearest metal to an H on metal at charge 0, in MHz": {"values": 7, "how_many_of_those_are_of_a_form_that": {"leaves a lasting rearrangement of the film": 3}, "mean": {"r²SCAN": 25.4, "LAK": 25.7, "HSE06": 26.2}, "standard_deviation": {"r²SCAN": 13.0, "LAK": 12.9, "HSE06": 13.6}, "least": {"r²SCAN": 13.6, "LAK": 14.0, "HSE06": 13.9}, "most": {"r²SCAN": 52.5, "LAK": 52.6, "HSE06": 54.7}}, "the size of ⁷¹Ga's C_Q at the nearest metal to an H on metal at charge +2, in MHz": {"values": 4, "mean": {"r²SCAN": 16.6, "LAK": 16.7, "HSE06": 17.3}, "standard_deviation": {"r²SCAN": 3.5, "LAK": 3.5, "HSE06": 3.5}, "least": {"r²SCAN": 11.7, "LAK": 11.7, "HSE06": 12.4}, "most": {"r²SCAN": 19.5, "LAK": 19.5, "HSE06": 20.6}}, "the size of ⁷¹Ga's C_Q at the nearest metal to an H on metal at charge 0, in MHz": {"values": 7, "how_many_of_those_are_of_a_form_that": {"leaves a lasting rearrangement of the film": 3}, "mean": {"r²SCAN": 17.0, "LAK": 17.0, "HSE06": 17.4}, "standard_deviation": {"r²SCAN": 3.8, "LAK": 3.8, "HSE06": 3.8}, "least": {"r²SCAN": 11.7, "LAK": 11.6, "HSE06": 11.9}, "most": {"r²SCAN": 20.7, "LAK": 20.6, "HSE06": 21.0}}}